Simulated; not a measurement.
{"formula": "BiSbS3", "space_group": "Pnma", "property": "infrared spectrum", "method": {"name": "r²SCAN+rVV10, from the harmonic vibrations at Γ and the Born charges, with the response to a field in r²SCAN", "program": "dft", "known_error": "In our tests of r²SCAN on 200 measured infrared and Raman lines of 41 crystals, half of the frequencies were within 1.6% and nine in ten within 7%, soft ones worst, but no intensity was compared with a measurement."}, "notes": ["By symmetry, the optical modes are 10Ag + 5B1g + 10B2g + 5B3g, seen in Raman spectra alone; 9B1u + 4B2u + 9B3u, seen in infrared spectra alone; and 5Au, seen in neither.", "Only a few kinds of bond are examined in naming a mode's motion, so it may also stretch others.", "The lines are at their harmonic, transverse frequencies. Stability away from Γ wasn't calculated. Intensities are areas, averaged over directions and for a mole of the formula as it's written. A relative one has the largest as 100, and is null where symmetry forbids the line. Brackets give the direction of the field that is absorbed. Only the main shares of the kinetic energy are given.", "The values leave out spin–orbit coupling.", "The remaining notes are on the crystal's structure and ground state.", "Without spin–orbit coupling, the gap in r²SCAN+rVV10 of a compound of Pb, Bi or Po can be far wider than the real one, as it is in PbTe and Bi₂Te₃.", "With spin–orbit coupling a gap in r²SCAN+rVV10 is usually too narrow, so it needn't be nearer the real one than the gap without."], "caution": "Some of these results are doubtful; see the notes after them.", "values": {"infrared_active_lines": 22, "strongest_line_cm-1": 117, "its_intensity_km_per_mol": 1680, "total_intensity_km_per_mol": 3834, "highest_polar_longitudinal_frequency_cm-1": 314, "lines": [{"frequency_cm-1": 13, "symmetry": "Au", "relative_intensity": null, "raman_active": false, "kinetic_energy": "Bi 54%, Sb 25%, S 20%"}, {"frequency_cm-1": 16, "symmetry": "B1u (∥ c)", "relative_intensity": 0, "raman_active": false, "kinetic_energy": "Bi 51%, Sb 29%, S 20%"}, {"frequency_cm-1": 35, "symmetry": "B2g", "relative_intensity": null, "raman_active": true, "kinetic_energy": "Bi 75%"}, {"frequency_cm-1": 42, "symmetry": "B3u (∥ a)", "relative_intensity": 4, "raman_active": false, "kinetic_energy": "Bi 80%, S 18%"}, {"frequency_cm-1": 43, "symmetry": "Ag", "relative_intensity": null, "raman_active": true, "kinetic_energy": "Bi 81%"}, {"frequency_cm-1": 46, "symmetry": "B1g", "relative_intensity": null, "raman_active": true, "kinetic_energy": "Bi 48%, Sb 44%"}, {"frequency_cm-1": 49, "symmetry": "B3g", "relative_intensity": null, "raman_active": true, "kinetic_energy": "Bi 64%, Sb 29%"}, {"frequency_cm-1": 52, "symmetry": "B3u (∥ a)", "relative_intensity": 0, "raman_active": false, "kinetic_energy": "Sb 78%, S 17%"}, {"frequency_cm-1": 54, "symmetry": "B1g", "relative_intensity": null, "raman_active": true, "kinetic_energy": "Sb 51%, Bi 46%"}, {"frequency_cm-1": 55, "symmetry": "B3g", "relative_intensity": null, "raman_active": true, "kinetic_energy": "Sb 67%, Bi 29%"}, {"frequency_cm-1": 56, "symmetry": "Au", "relative_intensity": null, "raman_active": false, "kinetic_energy": "Sb 63%, Bi 31%"}, {"frequency_cm-1": 56, "symmetry": "B2u (∥ b)", "relative_intensity": 0, "raman_active": false, "kinetic_energy": "Sb 57%, Bi 37%"}, {"frequency_cm-1": 58, "symmetry": "B1u (∥ c)", "relative_intensity": 2, "raman_active": false, "kinetic_energy": "Sb 51%, Bi 34%, S 15%"}, {"frequency_cm-1": 62, "symmetry": "Ag", "relative_intensity": null, "raman_active": true, "kinetic_energy": "Sb 48%, Bi 38%"}, {"frequency_cm-1": 71, "symmetry": "B2g", "relative_intensity": null, "raman_active": true, "kinetic_energy": "Sb 51%, Bi 28%, S 21%"}, {"frequency_cm-1": 86, "symmetry": "Ag", "relative_intensity": null, "raman_active": true, "kinetic_energy": "Sb 71%, S 24%"}, {"frequency_cm-1": 90, "symmetry": "B1u (∥ c)", "relative_intensity": 0, "raman_active": false, "kinetic_energy": "Bi 44%, Sb 29%, S 27%"}, {"frequency_cm-1": 92, "symmetry": "B3u (∥ a)", "relative_intensity": 26, "raman_active": false, "kinetic_energy": "Bi 46%, S 30%, Sb 24%", "motion": "stretches Bi–S"}, {"frequency_cm-1": 99, "symmetry": "B2g", "relative_intensity": null, "raman_active": true, "kinetic_energy": "Sb 63%, S 19%, Bi 17%"}, {"frequency_cm-1": 108, "symmetry": "B2g", "relative_intensity": null, "raman_active": true, "kinetic_energy": "Bi 56%, Sb 30%"}, {"frequency_cm-1": 111, "symmetry": "Ag", "relative_intensity": null, "raman_active": true, "kinetic_energy": "Bi 54%, Sb 29%, S 17%"}, {"frequency_cm-1": 117, "symmetry": "B2u (∥ b)", "relative_intensity": 100, "raman_active": false, "kinetic_energy": "S 78%", "motion": "stretches Sb–S and Bi–S"}, {"frequency_cm-1": 119, "symmetry": "Au", "relative_intensity": null, "raman_active": false, "kinetic_energy": "S 81%", "motion": "stretches Sb–S and Bi–S"}, {"frequency_cm-1": 125, "symmetry": "B3u (∥ a)", "relative_intensity": 39, "raman_active": false, "kinetic_energy": "S 71%, Sb 27%", "motion": "stretches Bi–S"}, {"frequency_cm-1": 140, "symmetry": "B1u (∥ c)", "relative_intensity": 0, "raman_active": false, "kinetic_energy": "S 76%, Sb 24%", "motion": "stretches Bi–S"}, {"frequency_cm-1": 155, "symmetry": "B2g", "relative_intensity": null, "raman_active": true, "kinetic_energy": "S 89%", "motion": "stretches Bi–S"}, {"frequency_cm-1": 168, "symmetry": "B1g", "relative_intensity": null, "raman_active": true, "kinetic_energy": "S 97%", "motion": "stretches Bi–S and Sb–S"}, {"frequency_cm-1": 170, "symmetry": "B3g", "relative_intensity": null, "raman_active": true, "kinetic_energy": "S 97%", "motion": "stretches Bi–S and Sb–S"}, {"frequency_cm-1": 176, "symmetry": "Ag", "relative_intensity": null, "raman_active": true, "kinetic_energy": "S 82%", "motion": "stretches Bi–S"}, {"frequency_cm-1": 177, "symmetry": "Ag", "relative_intensity": null, "raman_active": true, "kinetic_energy": "S 96%", "motion": "stretches Bi–S"}, {"frequency_cm-1": 188, "symmetry": "B2g", "relative_intensity": null, "raman_active": true, "kinetic_energy": "S 91%", "motion": "stretches Bi–S and Sb–S"}, {"frequency_cm-1": 193, "symmetry": "Au", "relative_intensity": null, "raman_active": false, "kinetic_energy": "S 96%", "motion": "stretches Sb–S and Bi–S"}, {"frequency_cm-1": 193, "symmetry": "B1g", "relative_intensity": null, "raman_active": true, "kinetic_energy": "S 93%", "motion": "stretches Sb–S"}, {"frequency_cm-1": 195, "symmetry": "B2u (∥ b)", "relative_intensity": 0, "raman_active": false, "kinetic_energy": "S 97%", "motion": "stretches Sb–S and Bi–S"}, {"frequency_cm-1": 196, "symmetry": "B3g", "relative_intensity": null, "raman_active": true, "kinetic_energy": "S 94%", "motion": "stretches Sb–S"}, {"frequency_cm-1": 199, "symmetry": "B3u (∥ a)", "relative_intensity": 11, "raman_active": false, "kinetic_energy": "S 87%", "motion": "stretches Bi–S and Sb–S"}, {"frequency_cm-1": 205, "symmetry": "B1u (∥ c)", "relative_intensity": 12, "raman_active": false, "kinetic_energy": "S 86%", "motion": "stretches Bi–S and Sb–S"}, {"frequency_cm-1": 220, "symmetry": "B2u (∥ b)", "relative_intensity": 6, "raman_active": false, "kinetic_energy": "S 97%", "motion": "stretches Bi–S"}, {"frequency_cm-1": 221, "symmetry": "Au", "relative_intensity": null, "raman_active": false, "kinetic_energy": "S 97%", "motion": "stretches Bi–S"}, {"frequency_cm-1": 222, "symmetry": "B1u (∥ c)", "relative_intensity": 2, "raman_active": false, "kinetic_energy": "S 98%", "motion": "stretches Bi–S"}, {"frequency_cm-1": 224, "symmetry": "B3g", "relative_intensity": null, "raman_active": true, "kinetic_energy": "S 98%", "motion": "stretches Bi–S"}, {"frequency_cm-1": 226, "symmetry": "B1g", "relative_intensity": null, "raman_active": true, "kinetic_energy": "S 98%", "motion": "stretches Bi–S"}, {"frequency_cm-1": 226, "symmetry": "Ag", "relative_intensity": null, "raman_active": true, "kinetic_energy": "S 89%", "motion": "stretches Bi–S"}, {"frequency_cm-1": 228, "symmetry": "B3u (∥ a)", "relative_intensity": 3, "raman_active": false, "kinetic_energy": "S 99%", "motion": "stretches Bi–S"}, {"frequency_cm-1": 247, "symmetry": "B1u (∥ c)", "relative_intensity": 11, "raman_active": false, "kinetic_energy": "S 83%", "motion": "stretches Sb–S"}, {"frequency_cm-1": 256, "symmetry": "B2g", "relative_intensity": null, "raman_active": true, "kinetic_energy": "S 94%", "motion": "stretches Bi–S"}, {"frequency_cm-1": 256, "symmetry": "Ag", "relative_intensity": null, "raman_active": true, "kinetic_energy": "S 96%", "motion": "stretches Bi–S and Sb–S"}, {"frequency_cm-1": 259, "symmetry": "B3u (∥ a)", "relative_intensity": 2, "raman_active": false, "kinetic_energy": "S 77%, Sb 19%", "motion": "stretches Sb–S"}, {"frequency_cm-1": 264, "symmetry": "B2g", "relative_intensity": null, "raman_active": true, "kinetic_energy": "S 94%", "motion": "stretches Sb–S and Bi–S"}, {"frequency_cm-1": 268, "symmetry": "B3u (∥ a)", "relative_intensity": 2, "raman_active": false, "kinetic_energy": "S 95%", "motion": "stretches Bi–S and Sb–S"}, {"frequency_cm-1": 269, "symmetry": "Ag", "relative_intensity": null, "raman_active": true, "kinetic_energy": "S 83%, Sb 16%", "motion": "stretches Sb–S"}, {"frequency_cm-1": 283, "symmetry": "B2g", "relative_intensity": null, "raman_active": true, "kinetic_energy": "S 82%"}, {"frequency_cm-1": 285, "symmetry": "B1u (∥ c)", "relative_intensity": 0, "raman_active": false, "kinetic_energy": "S 91%", "motion": "stretches Bi–S"}, {"frequency_cm-1": 286, "symmetry": "B2g", "relative_intensity": null, "raman_active": true, "kinetic_energy": "S 85%", "motion": "stretches Sb–S"}, {"frequency_cm-1": 292, "symmetry": "Ag", "relative_intensity": null, "raman_active": true, "kinetic_energy": "S 91%", "motion": "stretches Sb–S and Bi–S"}, {"frequency_cm-1": 302, "symmetry": "B1u (∥ c)", "relative_intensity": 5, "raman_active": false, "kinetic_energy": "S 82%, Sb 18%", "motion": "stretches Sb–S"}, {"frequency_cm-1": 311, "symmetry": "B3u (∥ a)", "relative_intensity": 0, "raman_active": false, "kinetic_energy": "S 84%", "motion": "stretches Sb–S"}]}, "structure": {"cell": {"a": 10.571, "b": 3.935, "c": 12.783}, "sites": [["Bi", "4c", 0.1668, 0.25, 0.0334], ["Sb", "4c", 0.0325, 0.25, 0.6404], ["S", "4c", 0.1383, 0.25, 0.4653], ["S", "4c", 0.3216, 0.25, 0.2059], ["S", "4c", 0.4641, 0.25, 0.6245]], "relaxed_in": "r²SCAN+rVV10", "starting_structure": "a calculated one from the Alexandria database"}, "ground_state": {"method": "r²SCAN+rVV10", "program": "dft", "energy_above_hull_meV_per_atom": 25, "magnetic_order": "none"}, "notes_on_the_results": {"notes": ["The Born charges, as means over directions and each element's atoms, are 4.93 for Bi, 4.43 for Sb and −3.12 for S. A line's dipole needn't follow from the mean Born charges, since their principal values run from 1.84 to 7.15 for Bi, from 3.35 to 5.83 for Sb and from −4.04 to −1.18 for S.", "The lowest vibration at Γ, at 13 cm⁻¹, is too near zero to tell whether the crystal would distort.", "The remaining notes are on the crystal's structure and ground state.", "Another structure of this formula, one from the Materials Project in space group Pnma too but with its atoms arranged differently, lies 23 meV per atom below the crystal."]}, "run_times": {"this_property": ["r²SCAN+rVV10 finite-difference Γ-point phonons with their ground state (20 atoms, 32 k-points): 2.4 min on 16 vCPUs (AMD EPYC).", "r²SCAN DFPT permittivity and Born charges with their ground state (20 atoms, 32 k-points, further k-points of its own for the field's response): 80 s on 16 vCPUs (AMD EPYC).", "Together these used 59 vCPU-minutes."]}}